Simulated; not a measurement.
{"material": "amorphous SiO₂/largely crystalline HfO₂ with an oxide layer of 50% Al and 50% Zr", "family": "dipole layers between amorphous silica and largely crystalline hafnia", "design": {"dopant": "Al", "codopant": "Zr", "share": 50}, "added_cations_1e14_per_cm2": {"Al": 3.63, "Zr": 3.63}, "method": "Learned potentials made this structure. NEP89 quenched the two films, and PET-MAD relaxed them, and then, with every mass set to 25 u, melted the middle of the stack at 5000 K, held it at 3200 K for 4.5 ps, cooled it to 1400 K in 9 ps and then to 100 K, and relaxed it. r²SCAN at 500 eV (PAW, Γ point, dipole correction) then relaxed it for up to 12 steps, towards 0.12 eV/Å. Atoms tagged 0 stayed where the potentials put them, and those tagged 2 moved as one body. The undoped stacks' and crystalline oxides' values were calculated beforehand in the DFT code, with the same PAW files. A threshold shift is the vacuum step of a blank, which is the same stack with a layer of HfO₂, less this stack's.", "check_against_measurements": "This method missed its check: for six elements, differences between mean shifts were 0.32 V off, where 0.25 was allowed and predicting no change gives 0.44. That supports a large change's direction, and not its size. The other quantities are unchecked. Measured with Al alone, in other stacks: +40 mV for each 10¹⁴/cm² (Suarez-Segovia et al., IEEE Electron Device Letters), and +0.12 V for 0.56 nm of its oxide (Zheng et al., IEEE Transactions on Electron Devices, 2022). No measured shift was compared for Zr.", "limits": "There is no silicon channel, gate metal or fixed charge, and the layer was put at the interface by hand. The potentials have no explicit long-range electrostatics. PET-MAD's energies favour large dipoles more than r²SCAN's do, so it probably exaggerates differences between layers. The slab's free faces can set its gap. The melt's height is fixed by an assumed volume for each oxide, which the added thickness mostly repeats.", "note": "This is one small glass. Its step scatters from glass to glass by 0.6 to 1.2 V, depending on the layer, so only the mean of many is a prediction. A state's shares are as the DFT code divides it among the atoms, and another division would give other shares.", "zero_of_the_shifts": "The blank only adds HfO₂ to HfO₂, which should shift nothing, yet its vacuum step lies 0.26 ± 0.05 V from that of the stack with no layer, for an unknown cause. So the zero of these shifts is unsure by about that much, and those from the blank were mostly more negative than the measured ones.", "threshold_shift_of_all_cells_V": {"mean": 0.092, "standard_error": 0.076, "cells": 128, "mean_from_the_stack_with_no_layer": 0.357}, "r2SCAN": {"vacuum_step_hafnia_less_silica_eV": -2.385, "slab_gap_eV": 4.134, "highest_filled_state_shares": {"Si": 0.02, "O": 0.95, "Hf": 0.0, "Zr": 0.02, "Al": 0.0}, "lowest_empty_state_shares": {"Si": 0.02, "O": 0.36, "Hf": 0.2, "Zr": 0.42, "Al": 0.0}, "threshold_shift_V": 0.08, "largest_force_left_eV_per_angstrom": 0.088, "dopants": {"Al": {"effective_coordination_number": 4.17, "oxygen_bond_angstrom": 1.805, "share_of_its_oxygens_on_Si": 0.5, "share_of_its_oxygens_on_Hf": 0.42}, "Zr": {"effective_coordination_number": 4.72, "oxygen_bond_angstrom": 2.046, "share_of_its_oxygens_on_Si": 0.5, "share_of_its_oxygens_on_Hf": 0.6}}, "Si_O_Si_bridges": 37, "oxygens_on_one_Si": 22, "O_O_bonds": 0}, "structure_from_the_learned_potentials": {"cell_angstrom": [10.5, 10.5, 29.0], "elements": "Si O Si Si Si O O Si O O Si O O O O O Si O Si O O O O Si O Si Si O O O O Si O O O Si Si Si O O O Si Si Si Si O Si O O O O O O Si O O Si O O O O O O O O O Si O O Si O O Hf Hf O O O O Hf O Hf O O O O O O O Hf O O O O Hf Hf O O O Hf Hf O O Hf Hf O O O Hf O O O O O O O Hf Hf O Hf O O O O O O O O Hf O Hf O Hf Hf O O Hf O Hf O Hf O Hf Hf O Zr Al O O O O O O O O Zr Al O Zr O Zr O O Al O O Al", "tags": "0001010000011000011101010110001101000011101101101010110000110100111010112122212111221112112122221221222122112211222122111122111212112112212211111111111111111111111111", "positions_angstrom": [[4.517, 4.554, 6.269], [3.075, 4.313, 6.962], [4.161, 9.939, 6.286], [6.095, 8.22, 11.838], [8.043, 7.101, 6.352], [4.05, 0.714, 10.36], [4.951, 3.144, 5.613], [3.866, 0.668, 8.767], [1.1, 3.578, 8.629], [8.564, 9.489, 8.718], [5.426, 1.963, 6.63], [9.65, 9.404, 11.343], [1.127, 8.271, 13.154], [9.339, 2.092, 8.357], [1.422, 2.11, 6.522], [8.844, 5.83, 5.755], [1.598, 0.598, 7.103], [4.8, 8.988, 11.309], [4.316, 10.47, 11.781], [7.3, 8.404, 10.772], [9.036, 8.365, 6.414], [4.296, 4.629, 11.246], [6.899, 2.22, 7.195], [9.406, 1.038, 16.851], [2.257, 0.732, 8.581], [5.707, 5.414, 11.126], [8.369, 9.562, 10.326], [7.51, 6.721, 7.85], [4.508, 1.939, 7.984], [8.569, 0.456, 6.461], [2.065, 2.273, 14.657], [0.909, 5.727, 16.263], [5.689, 4.797, 7.376], [4.565, 3.247, 13.437], [2.621, 10.382, 6.067], [6.006, 6.187, 8.148], [9.541, 4.578, 6.471], [8.461, 1.982, 6.976], [2.152, 3.47, 12.354], [5.726, 6.092, 9.689], [0.118, 4.237, 16.146], [9.264, 9.726, 7.25], [3.542, 4.252, 12.605], [1.139, 2.67, 13.348], [1.624, 3.633, 7.076], [7.918, 0.535, 10.893], [2.306, 9.164, 13.841], [5.227, 0.574, 5.815], [6.922, 4.409, 11.387], [0.638, 4.596, 6.212], [5.418, 0.858, 12.539], [5.017, 7.252, 7.428], [2.435, 5.982, 15.819], [3.584, 6.497, 14.773], [9.304, 4.631, 8.104], [4.519, 5.859, 5.278], [5.155, 7.275, 5.801], [0.322, 10.137, 7.295], [6.388, 8.91, 13.282], [3.042, 10.177, 12.77], [6.736, 7.377, 5.417], [0.408, 1.391, 12.678], [4.384, 8.617, 5.38], [4.37, 9.854, 7.926], [1.024, 5.614, 17.934], [9.694, 3.64, 10.561], [7.367, 8.953, 14.535], [8.979, 3.137, 5.954], [3.297, 5.587, 13.46], [10.008, 3.449, 8.99], [3.399, 8.077, 14.435], [10.461, 6.716, 15.431], [3.718, 2.903, 22.202], [1.967, 6.849, 19.404], [8.961, 1.492, 21.716], [3.72, 1.53, 23.676], [1.97, 4.02, 21.899], [3.873, 2.635, 20.02], [0.219, 2.906, 22.197], [7.281, 2.565, 20.13], [5.543, 1.28, 19.637], [7.966, 7.204, 17.678], [5.466, 1.492, 21.716], [3.715, 6.79, 23.647], [0.096, 7.5, 19.954], [2.525, 0.346, 17.773], [7.283, 0.035, 19.634], [1.973, 9.277, 21.888], [5.414, 6.587, 19.494], [3.845, 0.836, 15.656], [7.218, 4.351, 23.72], [7.069, 5.428, 19.976], [3.714, 4.348, 23.722], [0.221, 8.16, 22.168], [5.466, 5.498, 23.286], [8.966, 4.018, 21.905], [9.258, 4.762, 18.963], [3.724, 9.586, 23.706], [8.971, 0.236, 23.294], [2.043, 1.298, 19.561], [5.466, 4.018, 21.91], [0.22, 4.351, 23.714], [7.221, 8.157, 22.172], [8.745, 4.368, 12.138], [0.217, 6.79, 23.64], [5.464, 6.745, 21.694], [3.797, 0.106, 19.928], [8.784, 6.632, 19.541], [5.475, 9.275, 21.891], [1.97, 6.75, 21.69], [2.08, 3.014, 18.324], [7.854, 7.472, 14.944], [7.215, 1.532, 23.677], [0.222, 9.588, 23.706], [0.22, 1.532, 23.667], [9.141, 0.98, 19.753], [3.722, 8.158, 22.169], [7.215, 6.791, 23.648], [7.304, 3.942, 18.619], [3.732, 7.945, 20.056], [10.308, 3.665, 13.586], [8.806, 9.53, 13.957], [8.962, 6.747, 21.69], [7.225, 9.587, 23.711], [5.781, 5.257, 17.856], [7.878, 4.286, 16.686], [0.368, 0.115, 19.738], [1.97, 5.498, 23.278], [0.171, 2.624, 20.021], [7.215, 2.904, 22.203], [8.722, 1.439, 15.468], [7.136, 9.113, 18.122], [8.968, 5.498, 23.28], [3.849, 3.674, 16.252], [7.208, 7.995, 19.973], [5.473, 0.236, 23.295], [1.974, 1.494, 21.714], [3.727, 9.3, 18.398], [8.97, 9.275, 21.888], [1.973, 0.236, 23.292], [5.479, 0.062, 17.8], [0.198, 3.579, 18.144], [6.922, 5.964, 15.97], [5.365, 8.035, 18.031], [4.007, 3.853, 18.142], [6.142, 2.199, 13.328], [7.707, 4.846, 14.269], [0.463, 1.452, 16.808], [3.614, 5.528, 19.296], [9.369, 6.215, 12.439], [5.945, 2.002, 15.09], [5.814, 6.663, 12.157], [5.706, 2.66, 18.153], [2.242, 8.091, 17.971], [9.9, 7.583, 13.712], [2.029, 0.784, 16.052], [7.937, 2.425, 13.075], [8.834, 3.448, 15.078], [8.897, 10.213, 17.616], [9.148, 0.53, 12.491], [1.577, 9.958, 15.033], [5.096, 6.282, 15.322], [5.542, 0.591, 16.068], [6.69, 9.711, 15.798], [8.958, 2.223, 18.014], [3.968, 2.508, 15.0]]}, "structure_after_r2SCAN": {"cell_angstrom": [10.5, 10.5, 29.0], "elements": "Si O Si Si Si O O Si O O Si O O O O O Si O Si O O O O Si O Si Si O O O O Si O O O Si Si Si O O O Si Si Si Si O Si O O O O O O Si O O Si O O O O O O O O O Si O O Si O O Hf Hf O O O O Hf O Hf O O O O O O O Hf O O O O Hf Hf O O O Hf Hf O O Hf Hf O O O Hf O O O O O O O Hf Hf O Hf O O O O O O O O Hf O Hf O Hf Hf O O Hf O Hf O Hf O Hf Hf O Zr Al O O O O O O O O Zr Al O Zr O Zr O O Al O O Al", "tags": "0001010000011000011101010110001101000011101101101010110000110100111010112122212111221112112122221221222122112211222122111122111212112112212211111111111111111111111111", "positions_angstrom": [[4.517, 4.554, 6.269], [3.075, 4.313, 6.962], [4.161, 9.939, 6.286], [6.255, 8.133, 11.822], [8.043, 7.101, 6.352], [4.088, 0.65, 10.356], [4.951, 3.144, 5.613], [3.866, 0.668, 8.767], [1.1, 3.578, 8.629], [8.564, 9.489, 8.718], [5.426, 1.963, 6.63], [9.851, 9.367, 11.25], [1.372, 8.078, 13.077], [9.339, 2.092, 8.357], [1.422, 2.11, 6.522], [8.844, 5.83, 5.755], [1.598, 0.598, 7.103], [4.993, 8.916, 11.237], [4.458, 10.371, 11.728], [7.503, 8.283, 10.809], [9.036, 8.365, 6.414], [4.503, 4.477, 11.204], [6.899, 2.22, 7.195], [9.676, 0.831, 16.744], [2.257, 0.732, 8.581], [5.849, 5.368, 11.091], [8.492, 9.499, 10.329], [7.51, 6.721, 7.85], [4.508, 1.939, 7.984], [8.569, 0.456, 6.461], [2.299, 2.084, 14.598], [1.177, 5.526, 16.204], [5.689, 4.797, 7.376], [4.803, 3.113, 13.413], [2.621, 10.382, 6.067], [6.006, 6.187, 8.148], [9.541, 4.578, 6.471], [8.461, 1.982, 6.976], [2.39, 3.294, 12.31], [5.754, 6.116, 9.695], [0.384, 4.045, 16.067], [9.264, 9.726, 7.25], [3.766, 4.09, 12.564], [1.366, 2.503, 13.296], [1.624, 3.633, 7.076], [8.019, 0.431, 10.973], [2.525, 8.978, 13.791], [5.227, 0.574, 5.815], [7.124, 4.428, 11.294], [0.638, 4.596, 6.212], [5.564, 0.755, 12.475], [5.017, 7.252, 7.428], [2.699, 5.794, 15.767], [3.834, 6.329, 14.715], [9.304, 4.631, 8.104], [4.519, 5.859, 5.278], [5.155, 7.275, 5.801], [0.322, 10.137, 7.295], [6.554, 8.814, 13.274], [3.23, 10.026, 12.752], [6.736, 7.377, 5.417], [0.647, 1.224, 12.629], [4.384, 8.617, 5.38], [4.37, 9.854, 7.926], [1.314, 5.375, 17.87], [9.793, 3.564, 10.57], [7.594, 8.776, 14.473], [8.979, 3.137, 5.954], [3.513, 5.427, 13.408], [10.008, 3.449, 8.99], [3.637, 7.91, 14.387], [10.723, 6.549, 15.419], [4.002, 2.637, 22.112], [2.253, 6.612, 19.32], [9.245, 1.226, 21.627], [4.004, 1.265, 23.587], [2.255, 3.755, 21.81], [4.166, 2.394, 19.939], [0.503, 2.64, 22.108], [7.574, 2.316, 20.039], [5.81, 1.045, 19.548], [8.234, 6.973, 17.581], [5.75, 1.226, 21.626], [4.0, 6.524, 23.558], [0.384, 7.25, 19.88], [2.77, 0.1, 17.701], [7.553, -0.205, 19.528], [2.257, 9.011, 21.798], [5.702, 6.359, 19.407], [4.073, 0.626, 15.59], [7.502, 4.085, 23.631], [7.356, 5.193, 19.891], [3.999, 4.082, 23.633], [0.505, 7.895, 22.079], [5.75, 5.233, 23.196], [9.251, 3.752, 21.816], [9.538, 4.528, 18.873], [4.008, 9.321, 23.617], [9.255, -0.03, 23.204], [2.295, 1.047, 19.474], [5.75, 3.753, 21.82], [0.504, 4.085, 23.625], [7.505, 7.891, 22.083], [8.884, 4.299, 12.135], [0.502, 6.525, 23.55], [5.748, 6.48, 21.604], [4.061, -0.135, 19.854], [9.073, 6.394, 19.45], [5.76, 9.009, 21.801], [2.255, 6.484, 21.6], [2.356, 2.789, 18.28], [8.07, 7.295, 14.874], [7.5, 1.267, 23.588], [0.507, 9.322, 23.617], [0.504, 1.266, 23.578], [9.4, 0.758, 19.651], [4.006, 7.892, 22.08], [7.5, 6.525, 23.559], [7.582, 3.715, 18.532], [4.02, 7.709, 19.97], [10.545, 3.506, 13.535], [9.026, 9.354, 13.894], [9.246, 6.481, 21.601], [7.509, 9.322, 23.622], [6.051, 5.036, 17.78], [8.146, 4.092, 16.61], [0.622, -0.123, 19.646], [2.254, 5.233, 23.189], [0.43, 2.377, 19.925], [7.5, 2.638, 22.114], [9.045, 1.236, 15.33], [7.416, 8.89, 18.018], [9.252, 5.232, 23.191], [4.092, 3.46, 16.195], [7.499, 7.753, 19.882], [5.757, -0.03, 23.205], [2.258, 1.228, 21.625], [3.998, 9.066, 18.322], [9.255, 9.01, 21.799], [2.258, -0.029, 23.202], [5.718, -0.154, 17.727], [0.48, 3.339, 18.044], [7.17, 5.771, 15.911], [5.646, 7.813, 17.947], [4.277, 3.623, 18.079], [6.35, 2.044, 13.275], [7.955, 4.694, 14.215], [0.732, 1.276, 16.762], [3.9, 5.296, 19.232], [9.583, 6.117, 12.427], [6.174, 1.788, 15.026], [5.933, 6.585, 12.164], [5.981, 2.433, 18.071], [2.524, 7.845, 17.888], [10.152, 7.436, 13.706], [2.27, 0.57, 15.992], [8.127, 2.326, 13.043], [9.083, 3.261, 15.002], [9.168, 9.995, 17.484], [9.366, 0.405, 12.47], [1.777, 9.744, 14.994], [5.344, 6.114, 15.263], [5.77, 0.382, 15.999], [6.947, 9.52, 15.764], [9.198, 2.005, 17.899], [4.186, 2.303, 14.934]]}, "run_times": ["melt and quench of 2 cells with the learned potential PET-MAD, 64 runs (166 atoms): 2,160 to 4,729 s each on 4 vCPUs (Intel Xeon).", "r²SCAN relaxation, 128 runs (166 atoms): 83 to 837 s each on 16 vCPUs (AMD EPYC, Intel Xeon).", "HSE06 single point, 4 runs (166 atoms): 379 to 714 s each on 16 vCPUs (AMD EPYC, Intel Xeon)."]}